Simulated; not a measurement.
{"material": "amorphous Ge₃₇In₁₃Se₅₀", "family": "selector and phase-change alloys", "design": {"base": "Se", "second": "Ge", "second_percent": 37, "third": "In", "third_percent": 13, "fourth": null, "fourth_percent": 0}, "nominal_atomic_percent": {"Ge": 37.0, "In": 13.0, "Se": 50.0}, "method": "One cell of this glass, which learned potentials quenched from the melt and DFT then relaxed. One cell's values scatter about the glass's. The melts were cooled under a load, which was chosen to bring six trial glasses near their measured densities. So fast a quench leaves more disorder than a real glass has, and the composition may really crystallise or unmix. The cells were relaxed in r²SCAN+rVV10 at one k-point, without spin, first by VASP and then more tightly by our DFT code, which moved this cell's atoms by up to 0.81 Å. The density, the neighbours, the spectrum and HSE06's levels are our DFT code's, of the cells as it left them. The moduli, the formation energy and any dielectric constant are VASP's, of the cells as VASP had left them. A cell counts as relaxed if no force is over 0.15 eV/Å. A learned potential proposes how the ions follow a strain or a field, and directions in which it slides are pinned. That can leave one cell's modulus a fifth too high. The moduli are Voigt's averages, an upper bound. Neighbours are counted within 0.4 Å of the sum of their covalent radii but not across four-membered rings, and their means are over the atoms. The mean bond length averages each kind of bond's median. The formation energy is from the elements' crystals and molecules, whose runs had their own cutoff and k-meshes, with no correction. The electrons' responses are plain r²SCAN's. The spectrum is our DFT code's, of independent electrons on a 2×2×2 mesh, with the empty bands raised by HSE06's shift. Tauc's line is fitted where α is 100,000 to 400,000 per cm. The index is at 1550 nm, from that spectrum alone. The index leaves out the defects' absorption, below the Tauc gap or under 0.25 eV in r²SCAN. A nearly gapless cell's index can be a fifth from the others'. In plain r²SCAN this cell's gap is 0.50 eV at Γ, but 0.15 eV on the spectrum's mesh, so a gap at Γ overstates its band gap.", "check_against_measurements": {"summary": "Against measurements on chalcogenide films and glasses, this method's mean error, and its root-mean-square error in a change, were: density 3% low and 4% (32 cases, and 1 with no value); Young's modulus 14% low and 20% (32 cases); index 7% high and 11% (18 cases); dielectric constant κ 4% high and 24% (8 cases, and 2 with no value); Tauc gap 22% low and 29% (27 cases). Over amorphous materials of all sorts, they were 1% high and 2% for 50 bond lengths, and 1% high and 13% for 53 coordination numbers. Between like materials the Tauc gap did no better than predicting no change. There were too few cases to judge dielectric constant κ. No formation energy or thermal conductivity was compared. The check didn't have our DFT code's relaxation, spectra and levels, so the errors with those are untested.", "properties": {"density": {"bar": "met", "least_change_taken_as_resolved": "10%"}, "Young's modulus": {"bar": "missed, with an error in a change of 20%, against a bar of 13% and 44% for predicting no change", "least_change_taken_as_resolved": "22%"}, "refractive index": {"bar": "missed, with an error in a change of 11%, against a bar of 3.5% and 22% for predicting no change", "least_change_taken_as_resolved": "13%"}, "mean bond length": {"bar": "missed, with an error in a change of 2.7% among films, against a bar of 2% and 22% for predicting no change", "least_change_taken_as_resolved": "4%"}, "mean coordination number": {"bar": "missed, with an error in a change of 13% (15% among films), against a bar of 10% and 69% for predicting no change", "least_change_taken_as_resolved": "17%"}}, "failed": {"Tauc gap, between like materials": "an error in a change of 29%, against a bar of 9% and 24% for predicting no change"}}, "atoms_in_the_cell": {"Ge": 38, "In": 14, "Se": 51}, "density_g_per_cm3": 5.199, "youngs_modulus_gpa": null, "mean_coordination": 3.32, "mean_bond_length_angstrom": 2.582, "formation_energy_ev_per_atom": -0.244, "refractive_index": 3.755, "tauc_gap_ev": 0.56, "bulk_modulus_gpa": null, "shear_modulus_gpa": null, "hse06_gap_between_levels_at_gamma_ev": 0.694, "failures": ["It gave no response to a field. As VASP had left it, its ε∞ was very uneven or far too large, as a level in the gap can make it, and is left out."], "structure_from_the_learned_potential": {"cubic_cell_side_angstrom": 13.932, "positions_angstrom": {"Ge": [[4.763, 4.257, 9.313], [8.038, 4.589, 12.156], [11.219, 3.843, 0.287], [4.754, 12.37, 13.621], [1.257, 0.376, 2.035], [3.398, 6.288, 8.203], [4.907, 2.028, 13.682], [4.964, 9.202, 8.018], [8.878, 12.866, 8.182], [5.092, 4.269, 4.753], [8.012, 8.747, 9.691], [5.92, 3.321, 11.564], [2.461, 2.226, 0.761], [3.055, 2.873, 4.319], [6.057, 11.865, 11.52], [0.049, 6.484, 0.485], [11.729, 3.894, 2.803], [7.928, 13.152, 10.526], [9.655, 1.366, 8.128], [10.385, 10.283, 2.052], [11.256, 4.945, 6.787], [4.316, 6.188, 2.614], [5.526, 3.145, 7.112], [12.957, 12.107, 0.423], [8.078, 3.004, 7.055], [12.11, 11.631, 3.508], [12.459, 1.73, 10.259], [1.46, 9.985, 10.433], [13.364, 0.05, 3.788], [12.141, 2.117, 4.708], [5.57, 9.88, 1.089], [8.647, 3.002, 4.624], [7.154, 10.508, 7.984], [8.367, 11.471, 4.723], [12.596, 2.32, 12.782], [2.811, 6.565, 0.586], [1.748, 4.634, 11.1], [11.523, 13.32, 10.955]], "In": [[12.191, 7.706, 4.154], [1.972, 9.74, 2.038], [9.444, 7.313, 0.483], [5.379, 7.513, 11.931], [4.34, 0.447, 9.842], [1.426, 9.177, 6.37], [13.013, 12.932, 7.697], [12.215, 9.215, 12.332], [9.591, 0.406, 1.131], [13.128, 7.413, 8.69], [5.857, 0.261, 3.268], [9.854, 5.341, 10.254], [4.87, 9.098, 4.587], [1.912, 0.994, 7.17]], "Se": [[3.419, 8.307, 9.735], [11.345, 7.491, 6.605], [4.576, 0.836, 7.151], [0.712, 12.956, 5.6], [7.565, 9.439, 5.752], [12.3, 4.961, 9.204], [7.078, 9.682, 11.807], [4.291, 11.072, 2.879], [4.42, 11.747, 9.815], [1.292, 3.12, 5.906], [6.413, 0.084, 0.688], [11.362, 6.032, 13.202], [9.949, 1.098, 4.084], [7.156, 6.233, 13.755], [0.243, 7.844, 11.175], [5.091, 7.13, 6.63], [11.956, 1.486, 7.309], [3.559, 8.832, 13.708], [1.483, 12.198, 0.82], [1.059, 13.692, 9.262], [9.824, 8.114, 3.03], [3.601, 10.605, 6.531], [13.38, 5.748, 2.967], [6.823, 1.411, 10.163], [6.19, 7.854, 2.594], [0.852, 3.4, 13.122], [10.675, 11.484, 5.469], [13.196, 11.718, 11.863], [3.268, 0.471, 3.754], [1.966, 3.865, 2.437], [13.89, 10.058, 8.376], [2.818, 2.825, 9.708], [13.83, 9.84, 4.196], [9.733, 4.951, 3.733], [8.239, 11.407, 2.367], [1.236, 6.628, 7.011], [6.753, 6.671, 9.84], [6.916, 13.193, 5.439], [9.928, 9.811, 13.62], [8.859, 5.21, 7.619], [3.574, 0.349, 12.434], [13.49, 8.899, 0.85], [2.61, 7.681, 3.708], [6.596, 2.903, 3.285], [9.544, 13.032, 12.291], [8.959, 3.138, 0.018], [10.967, 11.854, 9.053], [10.301, 8.093, 10.304], [10.022, 2.331, 10.308], [12.66, 0.695, 0.679], [3.758, 5.299, 12.572]]}}, "structure_relaxed_by_dft": {"cubic_cell_side_angstrom": 13.893, "positions_angstrom": {"Ge": [[4.888, 4.308, 9.388], [8.091, 4.446, 12.067], [11.279, 3.862, 0.299], [4.62, 12.481, 13.57], [0.764, 0.386, 1.974], [3.161, 6.065, 7.932], [5.007, 2.196, 13.664], [4.858, 9.063, 7.95], [8.891, 12.829, 8.134], [5.274, 4.35, 4.929], [7.948, 8.758, 9.661], [6.056, 3.148, 11.446], [2.904, 1.637, 1.436], [3.133, 3.127, 4.42], [5.997, 11.83, 11.519], [0.163, 6.344, 0.544], [11.795, 3.889, 2.868], [7.902, 13.029, 10.499], [9.668, 1.378, 8.047], [10.317, 10.133, 1.957], [11.268, 4.994, 6.753], [4.402, 6.198, 2.485], [5.535, 3.122, 7.183], [12.841, 11.94, 0.452], [8.056, 2.998, 7.026], [11.988, 11.575, 3.492], [12.446, 1.713, 10.326], [1.564, 9.849, 10.475], [13.318, 13.721, 4.008], [12.098, 1.898, 4.667], [5.503, 9.99, 1.005], [8.624, 2.984, 4.601], [6.996, 10.507, 7.954], [8.3, 11.371, 4.668], [12.773, 2.436, 12.762], [2.841, 6.61, 0.557], [1.649, 4.681, 11.086], [11.523, 13.29, 11.025]], "In": [[12.145, 7.653, 4.135], [1.943, 9.759, 1.979], [9.318, 7.183, 0.426], [5.302, 7.398, 11.83], [4.313, 0.437, 9.83], [1.311, 9.356, 6.353], [13.13, 12.943, 7.784], [12.125, 9.054, 12.33], [9.463, 0.304, 1.185], [12.994, 7.493, 8.581], [5.888, 0.29, 3.285], [9.901, 5.342, 10.264], [4.848, 9.073, 4.501], [1.931, 1.366, 7.384]], "Se": [[3.318, 8.101, 9.611], [11.149, 7.552, 6.551], [4.534, 0.845, 7.15], [0.92, 13.042, 5.764], [7.45, 9.364, 5.698], [12.319, 4.995, 9.15], [6.961, 9.612, 11.79], [4.259, 11.125, 2.867], [4.438, 11.696, 9.736], [1.243, 3.311, 5.884], [6.392, 0.123, 0.683], [11.268, 5.99, 13.057], [9.865, 0.991, 4.209], [7.07, 6.061, 13.66], [0.195, 7.765, 11.106], [4.999, 7.064, 6.499], [11.988, 1.583, 7.204], [3.503, 8.87, 13.57], [1.383, 12.167, 0.809], [1.058, 13.877, 9.401], [9.751, 7.952, 2.955], [3.57, 10.575, 6.468], [13.499, 5.683, 3.127], [6.872, 1.316, 10.013], [6.183, 7.977, 2.392], [1.058, 3.313, 13.089], [10.558, 11.331, 5.473], [13.102, 11.576, 11.871], [3.357, 0.709, 3.829], [2.161, 3.785, 2.335], [13.854, 10.154, 8.454], [2.889, 2.902, 9.688], [13.728, 9.844, 4.146], [9.753, 4.911, 3.707], [8.167, 11.318, 2.315], [0.967, 6.824, 6.717], [6.739, 6.668, 9.745], [6.87, 13.093, 5.425], [9.773, 9.657, 13.479], [8.876, 5.196, 7.598], [3.54, 0.554, 12.383], [13.428, 8.8, 0.85], [2.638, 7.699, 3.565], [6.6, 2.911, 3.266], [9.497, 13.045, 12.283], [9.026, 3.085, 0.032], [10.988, 11.931, 9.057], [10.283, 8.107, 10.2], [10.013, 2.328, 10.254], [12.549, 0.67, 0.629], [3.711, 5.283, 12.513]]}}, "structure_as_vasp_had_left_it": {"cubic_cell_side_angstrom": 13.903, "positions_angstrom": {"Ge": [[4.877, 4.311, 9.361], [8.081, 4.451, 12.089], [11.234, 3.859, 0.324], [4.661, 12.394, 13.539], [1.042, 0.473, 2.139], [3.139, 6.034, 7.912], [5.047, 2.138, 13.646], [4.886, 9.011, 7.953], [8.899, 12.825, 8.16], [5.232, 4.244, 4.861], [7.991, 8.741, 9.659], [6.033, 3.167, 11.437], [2.565, 2.14, 0.897], [3.115, 2.989, 4.352], [6.031, 11.812, 11.491], [0.144, 6.426, 0.527], [11.75, 3.915, 2.88], [7.929, 13.061, 10.524], [9.674, 1.368, 8.049], [10.316, 10.165, 1.976], [11.269, 5.003, 6.746], [4.399, 6.212, 2.505], [5.516, 3.095, 7.163], [12.921, 12.069, 0.521], [8.045, 2.978, 7.019], [12.018, 11.611, 3.469], [12.475, 1.733, 10.341], [1.595, 9.834, 10.488], [13.373, 13.758, 4.018], [12.114, 1.92, 4.68], [5.58, 10.0, 1.015], [8.589, 2.95, 4.583], [7.013, 10.496, 7.961], [8.307, 11.38, 4.686], [12.681, 2.342, 12.843], [2.842, 6.645, 0.569], [1.745, 4.683, 11.102], [11.54, 13.322, 11.052]], "In": [[12.115, 7.703, 4.161], [1.989, 9.812, 1.96], [9.351, 7.215, 0.406], [5.33, 7.415, 11.853], [4.306, 0.409, 9.818], [1.312, 9.337, 6.346], [13.125, 12.923, 7.833], [12.185, 9.141, 12.359], [9.494, 0.312, 1.234], [12.964, 7.514, 8.606], [5.758, 0.119, 3.222], [9.9, 5.309, 10.26], [4.895, 9.072, 4.522], [1.915, 1.28, 7.338]], "Se": [[3.329, 8.068, 9.619], [11.111, 7.568, 6.579], [4.536, 0.811, 7.149], [0.907, 13.006, 5.806], [7.487, 9.348, 5.706], [12.328, 4.989, 9.139], [7.019, 9.613, 11.79], [4.356, 11.155, 2.881], [4.486, 11.667, 9.697], [1.278, 3.287, 5.881], [6.404, 0.031, 0.638], [11.295, 5.972, 13.067], [9.888, 0.979, 4.244], [7.085, 6.083, 13.679], [0.2, 7.767, 11.132], [4.999, 7.015, 6.489], [12.0, 1.564, 7.231], [3.542, 8.89, 13.571], [1.473, 12.278, 0.865], [1.059, 13.89, 9.44], [9.73, 7.98, 2.952], [3.592, 10.547, 6.485], [13.43, 5.726, 3.113], [6.865, 1.322, 10.018], [6.212, 7.971, 2.403], [0.958, 3.408, 13.17], [10.58, 11.373, 5.463], [13.165, 11.664, 11.927], [3.233, 0.599, 3.77], [2.089, 3.971, 2.424], [13.879, 10.153, 8.473], [2.884, 2.886, 9.695], [13.747, 9.868, 4.134], [9.692, 4.911, 3.706], [8.165, 11.341, 2.325], [0.924, 6.804, 6.717], [6.763, 6.654, 9.759], [6.865, 13.097, 5.424], [9.809, 9.71, 13.497], [8.871, 5.179, 7.594], [3.561, 0.479, 12.381], [13.454, 8.878, 0.863], [2.657, 7.745, 3.566], [6.569, 2.783, 3.245], [9.515, 13.092, 12.322], [8.979, 3.081, 0.056], [10.985, 11.913, 9.11], [10.317, 8.089, 10.243], [10.016, 2.324, 10.259], [12.545, 0.711, 0.734], [3.758, 5.263, 12.569]]}}, "notes_on_the_results": {"why_null": "Values of youngs_modulus_gpa, bulk_modulus_gpa and shear_modulus_gpa that aren't known to be sound are left out."}, "run_times": ["melt and quench on a learned NEP in LAMMPS, and an anneal on PET-MAD-S 1.6, 6 runs (97 to 103 atoms): 1,048 to 1,542 s each on 4 vCPUs (AMD EPYC).", "r²SCAN+rVV10 relaxation in our DFT code, 6 runs (97 to 103 atoms): 79 to 329 s each on 8 vCPUs (AMD EPYC, Intel Xeon).", "r²SCAN optical spectrum and HSE06 levels in our DFT code, 6 runs (97 to 103 atoms): 91 to 143 s each on 16 vCPUs (AMD EPYC, Intel Xeon)."]}